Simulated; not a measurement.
{"formula": "CaLaSeS", "space_group": "R3m", "property": "optical response and colour of a metal", "method": {"name": "r²SCAN+rVV10", "program": "dft", "known_error": "In our tests on 21 metals, its reflectance near 633 nm missed the measured one by 4 percentage points in the median, but by 19 to 28 in copper, TiN and AuAl₂, and in an earlier test by 38 in VN."}, "notes": ["The spectrum is that of independent particles, without local fields or spin–orbit coupling. The free electrons' damping isn't calculated, but taken as 0.1 eV. The transitions between bands are smeared by 0.1 eV, and their lifetimes, which would smooth peaks and dips, are left out.", "A reflectance is a flat surface's at normal incidence, and the colour is that of its mirror reflection in daylight. They and ε are means over polarisations. The film is free-standing and has that mean ε, and the sunlight is AM1.5G. The sphere is far smaller than the wavelength, and a value for a range is a mean over photon energy. The dip is the lowest clear local minimum from 390 to 750 nm, and its place is only rough.", "r²SCAN+rVV10 misplaces the f levels of La, so the transitions from or to them are unreliable.", "The lowest plasmon is taken as the first energy at which ε₁ rises through zero with an ε₂ under 2, or under 5 if that zero is sharp. The strongest peak of energy loss can lie far higher."], "structure": {"cell": {"a": 4.128, "c": 20.652}, "sites": [["Ca", "3a", 0, 0, 0], ["La", "3a", 0, 0, 0.4927], ["Se", "3a", 0, 0, 0.2504], ["S", "3a", 0, 0, 0.742]], "relaxed_in": "r²SCAN+rVV10", "starting_structure": "a calculated one from the Alexandria database"}, "values": {"unscreened_plasma_energy_of_free_electrons_eV": 3.82, "least_unscreened_plasma_energy_over_polarisations_eV": 3.3, "polarisation_of_plasmon_and_onset": "across c", "lowest_plasmon_eV": 1.68, "interband_onset_eV": null, "width_of_clear_window_above_plasmon_eV": 0.08, "reflectance_percent": {"450 nm": 10, "550 nm": 14, "633 nm": 11, "650 nm": 9}, "permittivity_at_633_nm": {"ε1": 2.3, "ε2": 2.2}, "dip_in_reflectance": {"wavelength_nm": 680, "reflectance_percent": 7}, "interband_ε2": {"0.5 eV": 5.3, "0.75 eV": 2.3, "1 eV": 7.6, "1.25 eV": 2.3, "1.5 eV": 1.3, "2 eV": 2.3, "3 eV": 0.96, "5 eV": 5.8}, "colour_CIELAB": {"L*": 43, "a*": -1, "b*": 7, "C*": 7}, "sunlight_absorbed_by_an_opaque_piece_percent": 60, "daylight_through_a_10_nm_film_percent": 81, "width_of_hyperbolic_range_eV": 0.0, "absorption_of_a_small_sphere_in_water_um2_per_um3": {"400 to 700 nm": 11, "700 to 1350 nm": 29}, "mean_interband_ε2_from_800_to_2500_nm": 3.7}, "ground_state": {"method": "r²SCAN+rVV10", "program": "dft", "energy_above_hull_meV_per_atom": 71, "magnetic_order": "none"}, "notes_on_the_results": {"notes": ["The free electrons' plasma energy is 3.82 eV (4.1 across c and 3.3 along c). The plasmon is given for light polarised across c, where the crystal conducts best. With the transitions between bands, the lowest plasmon lies at 1.68 eV, where that polarisation's ε₁ rises through zero and ε₂, with the free electrons' part, is 1.2. By axis, the lowest plasmons are: 1.68 eV across c and 0.76 eV along c.", "Up to 8 eV, the mean ε₂ of the transitions between bands has local peaks of 8.9 at 1.0 eV, 2.6 at 2.1 eV and 8.1 at 6.9 eV. For light polarised across c, the ε₂ of the transitions between bands is already over 1 at 0.3 eV, the lowest energy that is looked at, so no onset is given. But it falls under 1 higher up. Counting only energies below 5 eV, it stays there longest from 2.75 eV, and that stretch ends at 3.40 eV. It stays under 1 from the plasmon up to 1.76 eV, which is a clear window of 0.08 eV, less than the transitions are smeared by.", "At 633 nm, by axis, ε is 2.6 + 2.9i across c and 1.8 + 0.76i along c. Depending on the polarisation, it reflects 15% across c and 4% along c, a contrast of 12 points by the unrounded values.", "Between 0.5 and 5 eV, a small sphere of it in water absorbs with its most prominent peak at 1.42 eV, where its cross-section for each volume is 88 μm² per μm³ and ε is −3.4 + 1.4i. The sphere's plasmon needs ε₁ near −3.5 and a small ε₂.", "From 0.76 eV to 0.92 eV, ε₁ is negative for one polarisation and positive for another, and that is the widest of several such stretches. But to count as hyperbolic it has to be larger in size than ε₂ in both, and no such range is 0.05 eV wide. Within that stretch it comes nearest at 0.80 eV, where ε is −22 + 5.6i across c and 4.4 + 7.9i along c."]}, "run_times": {"this_property": ["r²SCAN+rVV10 single point with independent-particle optics (4 atoms, 784 k-points, 68 bands, k·p interpolation between the k-points): 53 s on 4 vCPUs (AMD EPYC)."]}}